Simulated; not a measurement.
{"formula": "YMgCuZn", "space_group": "F-43m", "property": "plasma frequency and Fermi velocity", "method": {"name": "r²SCAN", "program": "The DFT code and BoltzTraP2 26.3.1", "known_error": "In our tests on 28 metals, its plasma frequencies missed the measured ones by 13% in the median and were mostly too high, most of all in the magnets Fe and FeSn, at 1.7 and 2.6 times the measured."}, "notes": ["BoltzTraP2 interpolated the bands from 256 irreducible k-points. The sums over the Fermi surface are at 300 K, without spin–orbit coupling. The plasma frequency is Drude's, unscreened. All electrons are taken to have one mean free path λ, which isn't calculated. Correlations that make electrons heavier are left out."], "values": {"plasma_frequency_eV": 5.08, "rms_fermi_velocity_1e5_m_per_s": 6.48, "resistivity_times_mean_free_path_1e-16_ohm_m2": 13.1}, "structure": {"cell": {"a": 6.698}, "sites": [["Y", "4a", 0, 0, 0], ["Mg", "4b", 0.5, 0.5, 0.5], ["Cu", "4c", 0.25, 0.25, 0.25], ["Zn", "4d", 0.75, 0.75, 0.75]], "relaxed_in": "r²SCAN", "starting_structure": "a calculated one from the Alexandria database"}, "ground_state": {"method": "r²SCAN", "program": "dft", "energy_above_hull_meV_per_atom": 22, "magnetic_order": "none"}, "notes_on_the_results": {"notes": ["On their own k-mesh, these sums have 0.44 states per eV and atom at the Fermi level."]}, "run_times": {"this_property": ["r²SCAN single point with band energies, 5 runs (4 atoms, 9×9×9 k-mesh): from 6 s (bands at 45 k-points) to 14 s (bands at 320 k-points) on 4 vCPUs (AMD EPYC), summing to 50 s.", "BoltzTraP2, band interpolation and Boltzmann transport, 3 runs (4 atoms, 3 bands): from 8 s (45 irreducible k-points) to 12 s (256 irreducible k-points) on 4 vCPUs (AMD EPYC), summing to 28 s.", "Together these used 5.2 vCPU-minutes."]}}